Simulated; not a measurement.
{"kind": "the pinning of a ferroelectric domain wall by a point defect", "material": "HfO₂", "phase": "the polar orthorhombic phase (Pca2₁), with its long axis a, its polar and spacer layers of oxygen stacked along b, and its polar axis c. Its non-polar parent is taken as the cubic fluorite", "condition": "on its own relaxed lattice", "wall": "180° wall on (010), with the tetragonal pattern reversed and the polar layers in register, which is locally Pbca", "domains": "B is A under the operation (a,b,−c) about a cation's site of the cubic fluorite. The tetragonal pattern is the oxygen columns' alternating shift along a.", "route": "As the wall moves, the threefold oxygens pass through the cations' plane, into the next tetrahedron along c. A layer that is half switched shears towards the monoclinic phase, and isn't counted as a form of this wall.", "defect": "an interstitial O, with a charge of −2", "site": "at (0, 0, 0.5) of the non-polar parent's cell", "method": "Plane-wave PAW DFT at 0 K, with no applied field and no zero-point energy, in our DFT code, whose builds are named with the runs below. The main method is r²SCAN+rVV10, on whose forces the structures were relaxed. The periodic cell has 168 sites and two walls, and is 35 Å long. Its vectors are held at the clean cell's, midway through a step. The defect repeats every 7.3 Å along the wall, one to 53 Å², and every energy is for that area. A uniform background balances its charge, with no correction. Its images make a charged sheet, whose field can attract a wall that is more polarisable than a domain. One wall was put at 4 places, 5.0 Å apart. At each, the defect began on its own site, wherever the switching had carried that, and its diffusion wasn't searched. Deep in a domain the defect lies 11.3 Å or more from either wall. Each time DFT relaxed it, the learned potential PET-MAD then relaxed 11 shaken copies, and DFT tried the lowest other forms that it found, and those from the wall's other places, if any. PET-MAD also relaxed up to 16 starts each time with one nearby oxygen moved by about 1 Å. DFT tried up to three low forms from those, and any like forms from the other places, short of a hop, which lowered none of the structures. A wall's stated distance leaves out any slide or lean of under a fifth of a step. At its lowest place, the host's moves and any empty site count from a clean cell whose wall lies only about there, which can shift them by 0.1 Å or more. A climbing elastic band joins each place to the next. It began on the clean wall's path, and on another too where PET-MAD found a lower one from other orders of the moving rows. The values in r²SCAN, PBEsol, LDA and HSE06 are single points on the main method's structures, stretched to each one's own lattice, which tend to agree better than separate relaxations would. Our DFT code's energies are on a shifted 2×2×1 k-mesh, at a cutoff of 540 eV (510 in HSE06). Its search for lower electronic states was on for each of those points, which were closed shells, without spin.", "numerical_checks": "For 55 cases in AlN, GaN and ZnO, a cell of 1.5 or 2 times the area, with longer columns, changed 54 bindings by 0.012 eV on average (7% of their mean size, and 0.15 eV at most, though some under 0.04 eV rose by half or more), and one by 0.22 eV, or 46% (GaN's N vacancy with a charge of +3, which took another form in the wider cell). But the barrier through the defect, less the clean wall's, fell in 46 of the 47 that have one, on average by about 100% of its mean size, and in nine enough to change its sign. For three defects in PbTiO₃, at 2.25 times the area, those two changes were 27% and 87%. For six at HfO₂'s Pbca wall, at twice the area, they were 7% and 104%, and for a charged vacancy the second changed sign. At another of HfO₂'s (010) walls three bindings fell by 8 to 38%, most for a charged vacancy that had held the wall partway through a step. So barriers, and such bindings, hold only for the cell that is named. Other walls of fluorites, and the niobates, hadn't been compared so. In 16 cases VASP's bindings on the same structures differed by 4% on average. Three times as many shaken copies changed none of 15 defects in AlN, HfO₂ and PbTiO₃ by over 1 meV, but shakes can miss a lower form altogether. Only fluorites can have had such starts, and the method says if they did. ", "series": ["The 180° wall on (010), with the tetragonal pattern reversed and the polar layers in register, which is locally Pbca, moving so that the threefold oxygens pass through the cations' plane, into the next tetrahedron along c, in HfO₂, on its own relaxed lattice, with a defect at (0, 0, 0.5) of the non-polar parent's cell, in a supercell of 168 sites, changing the defect", "The 180° wall on (010), with the tetragonal pattern reversed and the polar layers in register, which is locally Pbca, moving so that the threefold oxygens pass through the cations' plane, into the next tetrahedron along c, with an interstitial O, with a charge of −2, at (0, 0, 0.5) of the non-polar parent's cell, in a supercell of 168 sites, changing the crystal"], "lab_check": "No measured wall energy, barrier or binding energy was found for HfO₂ or ZrO₂, so these values are unchecked. Of the first twelve 180° walls calculated in Hf₀.₅Zr₀.₅O₂, the main method's lowest is the one that is locally Pbca, which is the one that has been imaged (PMC8814215). That is a weak test, since earlier calculations agree. A preprint's line scans find more La at two of HfO₂'s walls than in the domains (arXiv:2603.15041), and our mark, set beforehand, was that La paired with a vacancy binds by over 0.05 eV at more than half of the walls. It does so at four of the six that were calculated, one of them by only 0.07 eV, and the other two give no binding, since the vacancy hops. That too is weak, as it tests only a sign, and our rule for telling a hop was settled after those runs.", "doubts": ["Some of these results are doubtful; see the notes after them."], "frame": "The wall lies in the xy plane, with the domain A above it and B below, and a step moves it upwards, so that B grows. From the non-polar parent, A's cations are shifted against its anions towards +x, and B's towards −x, and at a 90° wall both towards +z as well. A row is a line of atoms along x.", "meanings": "The binding energy is how far the lowest of the wall's places lies below the defect deep in the domain that it prefers. It's about zero or negative for a defect that repels the wall. The highest climb is the largest rise from any place to a later one as the wall passes, where steps beyond those calculated are taken to have the clean barrier.", "binding_energy_eV": {"r²SCAN+rVV10": 0.018, "r²SCAN": 0.016, "PBEsol": 0.016, "LDA": 0.017, "HSE06": 0.014}, "energy_deep_in_B_less_that_deep_in_A_eV": {"r²SCAN+rVV10": 0.0, "r²SCAN": 0.0, "PBEsol": 0.0, "LDA": 0.0, "HSE06": 0.0}, "clean_wall's_barrier_eV": {"r²SCAN+rVV10": 0.826, "r²SCAN": 0.856, "PBEsol": 0.806, "LDA": 0.84, "HSE06": 0.93}, "highest_climb_to_pass_the_defect_upwards_and_downwards_eV": {"r²SCAN+rVV10": [1.088, 1.097], "r²SCAN": [1.094, 1.101], "PBEsol": [1.046, 1.054], "LDA": [1.094, 1.105], "HSE06": [1.155, 1.159]}, "in_r²SCAN+rVV10": {"clean_wall_energy_mJ_per_m2": -39, "single_domain": {"lattice_Å": {"a": 5.231, "b": 5.018, "c": 5.043}, "change_of_polarisation_as_the_wall_passes_by_Berry_phases_µC_per_cm2": 136.1}, "deep_in_A": {"an interstitial O": {"distances_to_the_nearest_counter_ions_Å": [2.01, 2.04, 2.14, 3.31], "Bader_charge": -1.32}, "furthest_move_of_a_host_atom": "O, by 1.21 Å"}, "deep_in_B": {"an interstitial O": {"distances_to_the_nearest_counter_ions_Å": [2.01, 2.04, 2.14, 3.31], "Bader_charge": -1.32}, "furthest_move_of_a_host_atom": "O, by 1.21 Å"}, "at_the_lowest_of_the_wall's_places": {"an interstitial O": {"distances_to_the_nearest_counter_ions_Å": [2.01, 2.04, 2.15, 3.3], "Bader_charge": -1.32}, "furthest_move_of_a_host_atom": "O, by 1.21 Å"}}, "from_the_last_filled_level_to_the_first_empty_one_on_the_k-mesh_deep_in_A_deep_in_B_and_at_the_lowest_place_eV": {"about": "The charged sheet bends the bands across this cell, which can narrow these by 1 eV or more, and in a squat cell its images can widen them. So they're neither the crystal's gap nor a lone defect's level.", "r²SCAN+rVV10": [3.82, 3.83, 3.78], "HSE06": [4.84, 4.84, 4.79], "with_the_walls_and_no_defect": {"r²SCAN+rVV10": 5.1, "HSE06": 6.25}}, "structure_in_r²SCAN+rVV10": {"about": "The atoms within 3.9 Å of the defect at the lowest of the wall's places, in Å from it.", "atoms": ["O 0.000 0.000 0.000", "Hf -1.010 -0.351 -1.706", "Hf 1.841 -0.248 0.846", "Hf -0.634 1.879 0.825", "O -2.112 0.965 -0.400", "O 1.801 1.722 0.172", "O 0.440 0.952 2.383", "O 0.390 -1.739 1.921", "O 2.252 -1.165 -0.908", "O -1.437 -2.156 -0.889", "O 0.402 0.861 -2.737", "O -0.436 2.707 -1.014", "O -2.092 0.971 2.185", "O -2.162 -1.504 1.830", "Hf -0.828 -0.527 3.155", "Hf -1.007 -3.068 0.859", "O 0.414 -1.703 -2.966", "O 0.802 -3.359 -0.028", "Hf 1.650 2.512 -1.718", "Hf -3.553 0.007 0.842", "O -2.137 1.026 -2.888", "Hf 1.736 -2.937 -1.736", "O 2.961 -1.693 1.848", "O 2.940 0.945 2.374"]}, "notes_on_the_results": {"doubts": ["Deep in A the defect shifted 1 of the rows beside it by over a third of a reversal.", "Deep in B the defect shifted 1 of the rows beside it by over a third of a reversal.", "In 1 of the 6 relaxed structures, which are marked below, a host atom lies over 1 Å from its place in the clean cell, so the defect has changed its form there. Any value that rests on them includes that change, which in so narrow a cell can take in a whole layer of oxygen. Such a layer can be half reversed, so the wall's stated distances are then only nominal, a lower form at one place may have been refused as another's, and one step's barrier isn't like for like with other defects'.", "The extra oxygen is just like the host's, and can hold its own layer partly reversed. So two neighbouring places below can be the same wall with that oxygen moved sideways, and no one barrier is given for a step through the defect."]}, "run_times": ["r²SCAN+rVV10 relaxation of the unit cell in our DFT code, with starts or steps proposed by the learned potential PET-MAD, and its Berry phases (12 atoms): 73 s on 8 vCPUs (AMD EPYC).", "r²SCAN+rVV10 relaxations and elastic bands of a clean wall in our DFT code, with starts or steps proposed by the learned potential PET-MAD (84 atoms): 2,595 s on 8 vCPUs (AMD EPYC).", "r²SCAN+rVV10 single points in our DFT code, with a search for lower electronic states, 2 runs (84 to 168 atoms): 558 to 1,245 s each on 8 vCPUs (AMD EPYC).", "r²SCAN+rVV10 relaxations and elastic bands of the clean wall in the defect's cell, in our DFT code, with starts or steps proposed by the learned potential PET-MAD (168 atoms): 2,444 s on 16 vCPUs (AMD EPYC).", "r²SCAN+rVV10 relaxations of the defect with the wall at one place, in our DFT code, with starts or steps proposed by the learned potential PET-MAD, 6 runs (169 atoms): 381 to 1,110 s each on 16 vCPUs (AMD EPYC, Intel Xeon).", "r²SCAN+rVV10 relaxations in our DFT code, where the defect's forms at the wall's places differed, from each other's, 2 runs (169 atoms): 384 to 668 s each on 16 vCPUs (AMD EPYC, Intel Xeon 6975P-C).", "a search by the learned potential PET-MAD for forms of the defect with one anion moved far, and r²SCAN+rVV10 relaxations in our DFT code of any low ones, 6 runs (169 atoms): 132 to 812 s each on 16 vCPUs (AMD EPYC, AMD EPYC 9R45, Intel Xeon, Intel Xeon 6975P-C).", "r²SCAN+rVV10 elastic bands of one step of the wall, in our DFT code, with starts or steps proposed by the learned potential PET-MAD, 3 runs (169 atoms): 1,753 to 3,309 s each on 16 vCPUs (Intel Xeon).", "r²SCAN relaxation of the unit cell in our DFT code, with starts or steps proposed by the learned potential PET-MAD, and its Berry phases (12 atoms): 61 s on 8 vCPUs (AMD EPYC).", "r²SCAN single points in our DFT code, with a search for lower electronic states (168 atoms): 1,211 s on 8 vCPUs (AMD EPYC).", "PBEsol relaxation of the unit cell in our DFT code, with starts or steps proposed by the learned potential PET-MAD, and its Berry phases (12 atoms): 63 s on 8 vCPUs (AMD EPYC).", "PBEsol single points in our DFT code, with a search for lower electronic states (168 atoms): 417 s on 8 vCPUs (AMD EPYC).", "LDA relaxation of the unit cell in our DFT code, with starts or steps proposed by the learned potential PET-MAD, and its Berry phases (12 atoms): 55 s on 8 vCPUs (AMD EPYC).", "LDA single points in our DFT code, with a search for lower electronic states (168 atoms): 275 s on 8 vCPUs (AMD EPYC).", "HSE06 relaxation of the unit cell in our DFT code, with starts or steps proposed by the learned potential PET-MAD (12 atoms): 63 s on 8 vCPUs (AMD EPYC).", "HSE06 single points in our DFT code, with a search for lower electronic states (168 atoms): 107 s on one H200.", "r²SCAN+rVV10 single points in our DFT code, with a search for lower electronic states (169 atoms): 2,384 s on 16 vCPUs (Intel Xeon).", "r²SCAN single points in our DFT code, with a search for lower electronic states (169 atoms): 1,750 s on 16 vCPUs (AMD EPYC).", "PBEsol single points in our DFT code, with a search for lower electronic states (169 atoms): 518 s on 16 vCPUs (Intel Xeon).", "LDA single points in our DFT code, with a search for lower electronic states (169 atoms): 579 s on 16 vCPUs (Intel Xeon).", "HSE06 single points in our DFT code, with a search for lower electronic states (169 atoms): 16,251 s on 16 vCPUs (Intel Xeon)."]}